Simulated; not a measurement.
{"material": "amorphous SiO₂/largely crystalline HfO₂ with an oxide layer of Pa", "family": "dipole layers between amorphous silica and largely crystalline hafnia", "design": {"dopant": "Pa", "codopant": null, "share": 50}, "added_cations_1e14_per_cm2": {"Pa": 7.26}, "method": "Learned potentials made this structure. NEP89 quenched the two films, and PET-MAD relaxed them, and then, with every mass set to 25 u, melted the middle of the stack at 5000 K, held it at 3200 K for 4.5 ps, cooled it to 1400 K in 9 ps and then to 100 K, and relaxed it. r²SCAN at 500 eV (PAW, Γ point, dipole correction) then relaxed it for up to 12 steps, towards 0.12 eV/Å. Atoms tagged 0 stayed where the potentials put them, and those tagged 2 moved as one body. The undoped stacks' and crystalline oxides' values were calculated beforehand in the DFT code, with the same PAW files. A threshold shift is the vacuum step of a blank, which is the same stack with a layer of HfO₂, less this stack's.", "check_against_measurements": "This method missed its check: for six elements, differences between mean shifts were 0.32 V off, where 0.25 was allowed and predicting no change gives 0.44. That supports a large change's direction, and not its size. The other quantities are unchecked. No measured shift was compared for Pa.", "limits": "There is no silicon channel, gate metal or fixed charge, and the layer was put at the interface by hand. The potentials have no explicit long-range electrostatics. PET-MAD's energies favour large dipoles more than r²SCAN's do, so it probably exaggerates differences between layers. The slab's free faces can set its gap. The melt's height is fixed by an assumed volume for each oxide, which the added thickness mostly repeats.", "note": "This is one small glass. Its step scatters from glass to glass by 0.6 to 1.2 V, depending on the layer, so only the mean of many is a prediction. A state's shares are as the DFT code divides it among the atoms, and another division would give other shares.", "zero_of_the_shifts": "The blank only adds HfO₂ to HfO₂, which should shift nothing, yet its vacuum step lies 0.26 ± 0.05 V from that of the stack with no layer, for an unknown cause. So the zero of these shifts is unsure by about that much, and those from the blank were mostly more negative than the measured ones.", "threshold_shift_of_all_cells_V": {"mean": -0.263, "standard_error": 0.056, "cells": 127, "mean_from_the_stack_with_no_layer": 0.001}, "r2SCAN": {"vacuum_step_hafnia_less_silica_eV": -0.922, "slab_gap_eV": 2.748, "highest_filled_state_shares": {"O": 0.92, "Si": 0.0, "Hf": 0.03, "Pa": 0.05}, "lowest_empty_state_shares": {"O": 0.1, "Si": 0.0, "Hf": 0.0, "Pa": 0.9}, "threshold_shift_V": -0.933, "largest_force_left_eV_per_angstrom": 1.715, "dopants": {"Pa": {"effective_coordination_number": 5.43, "oxygen_bond_angstrom": 2.18, "share_of_its_oxygens_on_Si": 0.41, "share_of_its_oxygens_on_Hf": 0.47}}, "Si_O_Si_bridges": 40, "oxygens_on_one_Si": 16, "O_O_bonds": 0}, "structure_from_the_learned_potentials": {"cell_angstrom": [10.5, 10.5, 30.0], "elements": "O O O O O O O O O O Si O O Si O Si O Si Si Si O O Si O Si Si O O O O O O O O O Si Si Si Si O O O O Si Si Si Si O O O O O O Si O Si Si Si O Si Si O O O Si O O O O O O O Hf O O Hf O O O Hf Hf O Hf O Hf Hf Hf Hf O Hf O O Hf O O O Hf Hf Hf O O O O O O O O O O O O Hf Hf O Hf Hf O O O Hf O O Hf O O O O O Hf O O O O O O Hf O O Hf O O O O Hf O O O Pa Pa Pa O O O Pa O O O O O O Pa O O O O Pa O O O Pa Pa O", "tags": "0000001010011001100101110011100000010111111100110101001010111010101111111112112222111122112121221122222111122212112212111111212121221221221122221111111111111111111111111111", "positions_angstrom": [[5.554, 1.892, 6.324], [6.562, 4.452, 5.816], [10.26, 9.547, 7.762], [0.335, 1.472, 8.88], [4.855, 10.169, 7.689], [3.696, 0.195, 5.348], [9.151, 4.128, 12.397], [0.95, 10.071, 5.435], [0.657, 5.704, 13.294], [6.982, 8.707, 7.79], [5.445, 3.518, 6.619], [4.352, 8.286, 17.047], [7.645, 7.42, 16.442], [2.313, 3.588, 6.252], [0.058, 5.784, 8.027], [4.292, 6.374, 9.554], [1.193, 3.166, 12.309], [0.138, 5.9, 6.413], [1.889, 1.726, 8.484], [4.492, 7.142, 12.437], [4.656, 7.613, 8.594], [2.903, 5.778, 8.841], [0.114, 4.183, 13.129], [7.99, 4.023, 9.968], [2.177, 0.62, 5.808], [10.296, 10.442, 9.09], [3.268, 4.345, 14.85], [0.78, 9.528, 10.032], [8.292, 1.855, 11.565], [8.821, 9.131, 5.731], [3.919, 3.954, 6.161], [5.776, 3.847, 8.208], [0.394, 7.495, 6.063], [2.238, 0.575, 7.417], [6.264, 9.827, 5.548], [5.152, 9.899, 11.569], [7.304, 8.705, 6.176], [5.523, 1.185, 13.875], [1.277, 5.723, 9.195], [10.452, 3.594, 14.648], [8.934, 10.492, 9.964], [5.734, 5.613, 9.805], [3.807, 6.952, 10.982], [2.117, 3.432, 10.946], [7.601, 5.665, 6.259], [6.919, 4.729, 9.012], [8.968, 0.412, 11.564], [5.201, 8.576, 12.502], [7.612, 5.646, 7.881], [3.492, 4.033, 11.518], [9.173, 5.46, 5.812], [1.621, 4.314, 20.314], [2.057, 3.175, 7.8], [10.387, 9.056, 6.219], [0.917, 6.959, 10.137], [5.102, 0.3, 6.205], [7.2, 6.56, 15.127], [5.566, 8.991, 8.554], [1.126, 4.376, 10.076], [0.537, 8.235, 11.003], [7.997, 3.418, 11.496], [7.103, 7.134, 5.722], [6.488, 3.612, 12.008], [1.957, 2.213, 5.386], [8.838, 8.466, 13.125], [1.336, 4.87, 5.902], [5.737, 9.569, 10.077], [7.76, 7.483, 13.828], [3.337, 1.608, 16.177], [9.623, 7.906, 11.761], [2.455, 2.062, 10.036], [5.908, 0.562, 12.407], [5.037, 3.052, 19.162], [0.666, 1.984, 16.948], [8.345, 6.884, 20.994], [1.343, 7.193, 23.119], [3.273, 6.664, 18.797], [10.04, 4.253, 18.909], [8.342, 5.828, 24.595], [10.093, 4.528, 24.224], [4.845, 1.944, 23.122], [4.845, 5.825, 24.592], [10.036, 5.658, 20.453], [8.264, 1.652, 20.986], [1.162, 2.989, 18.799], [8.313, 3.146, 15.258], [6.591, 9.777, 24.221], [6.595, 4.532, 24.222], [4.892, 9.71, 20.804], [6.601, 0.302, 20.412], [6.591, 8.304, 22.83], [8.315, 9.658, 20.205], [1.342, 1.942, 23.124], [4.692, 4.128, 17.426], [1.341, 8.633, 24.645], [8.34, 0.575, 24.599], [4.791, 8.265, 19.322], [9.97, 0.393, 20.557], [10.09, 9.779, 24.222], [3.094, 3.054, 22.838], [10.093, 3.054, 22.836], [8.34, 8.634, 24.642], [4.846, 3.384, 24.649], [4.861, 1.747, 20.957], [1.34, 6.887, 20.956], [4.806, 6.997, 20.997], [1.369, 1.375, 20.965], [4.839, 0.575, 24.594], [10.093, 8.304, 22.832], [3.092, 8.305, 22.832], [3.12, 9.537, 19.063], [8.342, 7.192, 23.117], [3.028, 5.671, 20.589], [8.936, 1.2, 14.927], [4.842, 7.193, 23.118], [3.094, 4.528, 24.224], [10.024, 1.718, 19.125], [1.343, 5.824, 24.593], [0.496, 9.46, 19.62], [6.69, 5.641, 20.51], [7.816, 5.072, 14.952], [6.709, 4.276, 19.021], [1.847, 2.926, 15.657], [1.266, 1.207, 14.469], [8.343, 3.385, 24.649], [3.156, 2.014, 19.011], [10.09, 5.776, 22.637], [6.559, 1.726, 18.987], [8.343, 1.942, 23.124], [5.572, 6.254, 15.343], [1.342, 3.382, 24.652], [3.085, 0.526, 22.638], [4.071, 1.947, 13.484], [3.093, 5.777, 22.638], [10.088, 0.526, 22.639], [3.221, 0.557, 20.479], [4.842, 8.633, 24.645], [6.59, 0.527, 22.638], [8.348, 3.045, 19.18], [9.963, 6.968, 18.889], [1.34, 0.574, 24.596], [6.594, 5.776, 22.634], [6.595, 3.055, 22.835], [3.091, 9.78, 24.222], [5.347, 0.047, 14.995], [2.019, 4.158, 17.274], [8.4, 4.404, 20.787], [2.031, 0.373, 12.789], [10.156, 0.118, 16.094], [4.85, 4.083, 13.246], [6.469, 7.006, 18.989], [8.201, 9.838, 12.514], [3.374, 6.87, 13.584], [1.458, 7.528, 14.194], [2.004, 6.91, 16.212], [6.427, 2.459, 14.41], [8.296, 3.006, 17.11], [3.581, 10.353, 11.481], [4.698, 4.476, 20.516], [0.007, 0.496, 12.086], [8.127, 8.385, 18.264], [6.201, 9.578, 18.635], [2.574, 9.412, 14.444], [5.555, 5.953, 12.664], [1.694, 9.897, 16.934], [3.826, 10.182, 16.49], [1.571, 8.544, 12.22], [8.568, 10.285, 17.415], [10.042, 8.804, 14.209], [1.265, 8.128, 18.283], [3.834, 5.705, 16.609], [10.202, 8.452, 16.905]]}, "structure_after_r2SCAN": {"cell_angstrom": [10.5, 10.5, 30.0], "elements": "O O O O O O O O O O Si O O Si O Si O Si Si Si O O Si O Si Si O O O O O O O O O Si Si Si Si O O O O Si Si Si Si O O O O O O Si O Si Si Si O Si Si O O O Si O O O O O O O Hf O O Hf O O O Hf Hf O Hf O Hf Hf Hf Hf O Hf O O Hf O O O Hf Hf Hf O O O O O O O O O O O O Hf Hf O Hf Hf O O O Hf O O Hf O O O O O Hf O O O O O O Hf O O Hf O O O O Hf O O O Pa Pa Pa O O O Pa O O O O O O Pa O O O O Pa O O O Pa Pa O", "tags": "0000001010011001100101110011100000010111111100110101001010111010101111111112112222111122112121221122222111122212112212111111212121221221221122221111111111111111111111111111", "positions_angstrom": [[5.554, 1.892, 6.324], [6.562, 4.452, 5.816], [10.26, 9.547, 7.762], [0.335, 1.472, 8.88], [4.855, 10.169, 7.689], [3.696, 0.195, 5.348], [9.384, 4.127, 12.196], [0.95, 10.071, 5.435], [0.78, 5.752, 13.229], [6.982, 8.707, 7.79], [5.445, 3.518, 6.619], [4.444, 7.972, 16.663], [8.037, 7.013, 16.265], [2.313, 3.588, 6.252], [0.058, 5.784, 8.027], [4.292, 6.375, 9.56], [1.407, 3.202, 12.285], [0.138, 5.9, 6.413], [1.889, 1.726, 8.484], [4.492, 7.116, 12.438], [4.656, 7.613, 8.594], [2.913, 5.785, 8.824], [0.285, 4.23, 13.039], [8.05, 4.012, 9.874], [2.177, 0.62, 5.808], [10.296, 10.442, 9.09], [3.387, 4.209, 14.619], [0.797, 9.502, 9.999], [8.338, 1.869, 11.513], [8.821, 9.131, 5.731], [3.919, 3.954, 6.161], [5.776, 3.847, 8.208], [0.394, 7.495, 6.063], [2.238, 0.575, 7.417], [6.264, 9.827, 5.548], [5.219, 9.822, 11.482], [7.304, 8.705, 6.176], [5.595, 1.098, 13.731], [1.292, 5.719, 9.178], [10.562, 3.544, 14.502], [8.921, 10.465, 9.937], [5.748, 5.624, 9.8], [3.771, 6.937, 10.994], [2.233, 3.451, 10.872], [7.601, 5.665, 6.259], [6.919, 4.729, 9.012], [9.006, 0.418, 11.527], [5.25, 8.523, 12.446], [7.612, 5.646, 7.881], [3.661, 4.01, 11.339], [9.173, 5.46, 5.812], [1.557, 4.139, 19.926], [2.057, 3.175, 7.8], [10.387, 9.056, 6.219], [0.943, 6.937, 10.143], [5.102, 0.3, 6.205], [7.348, 6.361, 14.896], [5.566, 8.991, 8.554], [1.18, 4.357, 10.046], [0.545, 8.22, 10.984], [8.16, 3.445, 11.392], [7.103, 7.134, 5.722], [6.693, 3.722, 11.988], [1.957, 2.213, 5.386], [8.873, 8.438, 13.102], [1.336, 4.87, 5.902], [5.887, 9.502, 10.047], [7.745, 7.437, 13.686], [3.472, 1.451, 16.009], [9.648, 7.883, 11.748], [2.491, 2.027, 10.023], [6.006, 0.49, 12.278], [4.973, 2.782, 18.768], [0.823, 1.696, 16.645], [8.303, 6.673, 20.472], [1.301, 6.985, 22.688], [3.197, 6.557, 18.481], [9.99, 3.873, 18.582], [8.301, 5.619, 24.164], [10.051, 4.32, 23.792], [4.804, 1.736, 22.691], [4.804, 5.616, 24.16], [10.079, 5.325, 20.052], [8.261, 1.418, 20.563], [1.15, 2.679, 18.475], [8.437, 2.993, 14.916], [6.549, 9.568, 23.79], [6.554, 4.323, 23.791], [4.758, 9.452, 20.408], [6.523, 0.082, 20.077], [6.55, 8.096, 22.398], [8.37, 9.407, 19.906], [1.3, 1.734, 22.692], [4.572, 4.133, 17.244], [1.3, 8.425, 24.213], [8.299, 0.366, 24.167], [4.803, 8.012, 18.949], [10.044, 0.088, 20.155], [10.049, 9.57, 23.791], [3.052, 2.845, 22.406], [10.052, 2.846, 22.404], [8.298, 8.425, 24.21], [4.805, 3.176, 24.217], [4.808, 1.452, 20.542], [1.36, 6.686, 20.513], [4.784, 6.736, 20.584], [1.249, 1.412, 20.526], [4.798, 0.366, 24.162], [10.051, 8.095, 22.401], [3.051, 8.097, 22.4], [3.237, 9.396, 18.416], [8.301, 6.984, 22.685], [3.038, 5.404, 20.202], [9.037, 1.192, 14.481], [4.8, 6.984, 22.686], [3.052, 4.32, 23.793], [9.938, 1.237, 18.579], [1.302, 5.615, 24.161], [1.189, 9.391, 19.916], [6.677, 5.362, 20.097], [7.982, 4.928, 14.544], [6.709, 3.956, 18.627], [1.993, 2.768, 15.392], [1.389, 1.11, 14.222], [8.302, 3.177, 24.217], [3.109, 1.748, 18.687], [10.048, 5.567, 22.205], [6.505, 1.447, 18.592], [8.301, 1.733, 22.692], [5.757, 5.999, 15.176], [1.301, 3.174, 24.22], [3.044, 0.318, 22.206], [4.174, 1.882, 13.299], [3.051, 5.569, 22.206], [10.047, 0.318, 22.207], [3.048, 0.238, 20.064], [4.801, 8.424, 24.214], [6.548, 0.318, 22.206], [8.303, 2.732, 18.858], [10.194, 6.653, 18.496], [1.298, 0.365, 24.165], [6.553, 5.568, 22.203], [6.554, 2.847, 22.403], [3.05, 9.571, 23.791], [5.47, -0.036, 14.843], [1.998, 3.89, 17.033], [8.37, 4.164, 20.423], [2.111, 0.409, 12.52], [9.788, 0.239, 16.096], [4.965, 3.991, 13.099], [6.376, 6.716, 18.555], [8.29, 9.837, 12.512], [3.462, 6.871, 13.691], [1.504, 7.639, 14.223], [1.871, 6.658, 16.063], [6.468, 2.39, 14.237], [8.448, 2.547, 16.735], [3.679, 10.266, 11.264], [4.68, 4.192, 20.14], [0.064, 0.547, 11.929], [8.096, 8.083, 18.081], [6.288, 9.294, 18.431], [2.931, 9.488, 14.031], [5.529, 5.902, 12.58], [1.731, 9.214, 16.297], [3.794, 9.963, 16.092], [1.546, 8.596, 12.209], [8.136, 9.941, 16.743], [9.994, 8.704, 14.292], [1.371, 7.958, 18.26], [3.884, 5.72, 16.275], [10.165, 9.083, 17.645]]}, "run_times": ["melt and quench of 2 cells with the learned potential PET-MAD, 64 runs (172 atoms): 2,159 to 5,336 s each on 4 vCPUs (AMD EPYC, Intel Xeon).", "r²SCAN relaxation, 128 runs (172 atoms): 265 to 5,356 s each on 16 vCPUs (AMD EPYC, Intel Xeon).", "HSE06 single point, 4 runs (172 atoms): 489 to 1,378 s each on 16 vCPUs (AMD EPYC, Intel Xeon)."]}